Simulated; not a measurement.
{"material": "amorphous Si₀.₉Ta₀.₁O₁.₂₅N₀.₅₃ on 4H-SiC", "family": "amorphous insulators on GaN and silicon carbide", "design": {"channel": "4H-SiC", "host": "Si", "guest": "Ta", "share": 0.1, "nitrogen": 0.3}, "what": "one periodic stack of amorphous Si₀.₉Ta₀.₁O₁.₂₅N₀.₅₃ and 4H-SiC(0001), with two interfaces", "formula": "Ta4C120H24N24O58Si156", "method": "Quenched from the melt with the learned potential PET-MAD, and partly relaxed in r²SCAN with the channel's inner planes held. The barriers use this stack's line-up, HSE06 edges for the channel, and dielectric-dependent PBE0 edges for the vibrating glass. The channel is two mirrored halves, whose backs are capped with hydrogen and face each other across a gap.", "check_against_measurements": {"summary": "Barriers for holes were compared with 18 photoemission values from three groups, mostly of simple oxides on GaN. A change of insulator within one group's values was 0.63 eV off, against 1.03 eV for predicting no change, but among the metal oxides alone it was hardly better than predicting no change. Barriers for electrons failed the same check (1.6 eV off, no better than no change), and oxynitrides, the interface's own dipole and the other properties are unchecked.", "properties": {"barrier for holes": {"bar": "missed, with an error in a change of 0.63 eV, where 0.5 was allowed and predicting no change gives 1.03", "least_change_taken_as_resolved": "0.65 eV"}}, "failed": {"barrier for electrons": "an error in a change of 1.63 eV, against a bar of 0.50 and 1.60 for predicting no change"}}, "known_limit": "Against 12 measured cases on GaN and SiC, ten of this method's conduction edges were within about 0.8 eV, as often high as low. MgO's was about 3 eV too low, and that of an oxide of Al and Ti 1.5 eV too high. So a change in the barrier for electrons between insulators was no better than predicting none.", "caveats": ["By our own rule, a cell is partly crystallised if its cations' strongest Bragg peak is over half a perfect crystal's. Glassy ones have 0.15 to 0.4 of it, and some lie between.", "The hybrid's gaps of these glasses can miss those of real films by about 2 eV either way. Silica's is 9.9 eV against a measured 8.9 (Afanas'ev and Stesmans, 2000), and MgO's barriers on GaN are 2.3 eV for holes and 0.1 for electrons, against a measured 1.2 and 2.8 (Supardan and colleagues, 2019)."], "against_photoemission": "This very pair wasn't compared. In the check's SiO₂ on 4H-SiC, the insulator's conduction edge over the channel's valence edge is 0.13 eV above one group's measured value, and the barrier for holes is 0.88 eV above one group's measured value. Nitrogen moves the valence edge, and this design may miss by another amount.", "quench_ps": 13.8, "partly_crystallised": false, "strongest_bragg_peak_of_the_cations": 0.214, "barriers_ev": {"electrons": 2.022, "holes": 1.361}, "r2scan_gap_at_one_k_point_ev": 1.503, "largest_force_left_ev_angstrom": 0.128, "structure_from_learned_potential": {"lattice_angstrom": [[9.228, 5.328, 0.0], [-9.228, 5.328, 0.0], [0.0, 0.0, 45.812]], "sites_fractional": [["Si", 0.9942, 0.5048, 0.6], ["Si", 0.1682, 0.8376, 0.5965], ["Si", 0.0047, 0.0083, 0.5983], ["Si", 0.1652, 0.3412, 0.5998], ["Si", 0.3353, 0.673, 0.598], ["Si", 0.3322, 0.1702, 0.5972], ["Si", 0.5052, 0.493, 0.602], ["Si", 0.6646, 0.8361, 0.5979], ["Si", 0.4975, 0.0029, 0.5955], ["Si", 0.6636, 0.3275, 0.5956], ["Si", 0.8428, 0.6834, 0.6009], ["Si", 0.827, 0.164, 0.6002], ["C", 0.1645, 0.6667, 0.5846], ["C", 0.3327, 0.0043, 0.5833], ["C", 0.1674, 0.175, 0.5842], ["C", 0.3388, 0.5046, 0.5874], ["C", 0.4994, 0.8366, 0.5835], ["C", 0.4988, 0.3331, 0.5835], ["C", 0.6671, 0.6675, 0.5872], ["C", 0.8345, 0.002, 0.585], ["C", 0.6667, 0.1641, 0.5826], ["C", 0.831, 0.5066, 0.5859], ["C", 0.004, 0.8414, 0.5841], ["C", 0.9956, 0.3369, 0.5868], ["Si", 0.1657, 0.6658, 0.5433], ["Si", 0.3332, 0.0011, 0.5424], ["Si", 0.1664, 0.1682, 0.5433], ["Si", 0.3349, 0.5006, 0.5444], ["Si", 0.5001, 0.8339, 0.5426], ["Si", 0.4993, 0.3337, 0.5429], ["Si", 0.6666, 0.6659, 0.5444], ["Si", 0.8338, 0.0008, 0.5436], ["Si", 0.667, 0.1658, 0.5423], ["Si", 0.8333, 0.5021, 0.5439], ["Si", 0.0002, 0.8345, 0.5431], ["Si", 0.9989, 0.3338, 0.5443], ["C", 0.1667, 0.5, 0.5296], ["C", 0.3333, 0.8333, 0.5296], ["C", 0.1667, 1.0, 0.5296], ["C", 0.3333, 0.3333, 0.5296], ["C", 0.5, 0.6667, 0.5296], ["C", 0.5, 0.1667, 0.5296], ["C", 0.6667, 0.5, 0.5296], ["C", 0.8333, 0.8333, 0.5296], ["C", 0.6667, 1.0, 0.5296], ["C", 0.8333, 0.3333, 0.5296], ["C", 0.0, 0.6667, 0.5296], ["C", 0.0, 0.1667, 0.5296], ["Si", 0.1667, 0.5, 0.4883], ["Si", 0.3333, 0.8333, 0.4883], ["Si", 0.1667, 1.0, 0.4883], ["Si", 0.3333, 0.3333, 0.4883], ["Si", 0.5, 0.6667, 0.4883], ["Si", 0.5, 0.1667, 0.4883], ["Si", 0.6667, 0.5, 0.4883], ["Si", 0.8333, 0.8333, 0.4883], ["Si", 0.6667, 1.0, 0.4883], ["Si", 0.8333, 0.3333, 0.4883], ["Si", 0.0, 0.6667, 0.4883], ["Si", 0.0, 0.1667, 0.4883], ["C", 0.1667, 0.6667, 0.4745], ["C", 0.3333, 0.0, 0.4745], ["C", 0.1667, 0.1667, 0.4745], ["C", 0.3333, 0.5, 0.4745], ["C", 0.5, 0.8333, 0.4745], ["C", 0.5, 0.3333, 0.4745], ["C", 0.6667, 0.6667, 0.4745], ["C", 0.8333, 0.0, 0.4745], ["C", 0.6667, 0.1667, 0.4745], ["C", 0.8333, 0.5, 0.4745], ["C", 0.0, 0.8333, 0.4745], ["C", 0.0, 0.3333, 0.4745], ["Si", 0.1667, 0.6667, 0.4333], ["Si", 0.3333, 0.0, 0.4333], ["Si", 0.1667, 0.1667, 0.4333], ["Si", 0.3333, 0.5, 0.4333], ["Si", 0.5, 0.8333, 0.4333], ["Si", 0.5, 0.3333, 0.4333], ["Si", 0.6667, 0.6667, 0.4333], ["Si", 0.8333, 0.0, 0.4333], ["Si", 0.6667, 0.1667, 0.4333], ["Si", 0.8333, 0.5, 0.4333], ["Si", 0.0, 0.8333, 0.4333], ["Si", 0.0, 0.3333, 0.4333], ["C", 1.0, 0.5, 0.4197], ["C", 0.1667, 0.8333, 0.4197], ["C", 0.0, 0.0, 0.4197], ["C", 0.1667, 0.3333, 0.4197], ["C", 0.3333, 0.6667, 0.4197], ["C", 0.3333, 0.1667, 0.4197], ["C", 0.5, 0.5, 0.4197], ["C", 0.6667, 0.8333, 0.4197], ["C", 0.5, 1.0, 0.4197], ["C", 0.6667, 0.3333, 0.4197], ["C", 0.8333, 0.6667, 0.4197], ["C", 0.8333, 0.1667, 0.4197], ["Si", 1.0, 0.5, 0.3783], ["Si", 0.1667, 0.8333, 0.3783], ["Si", 0.0, 0.0, 0.3783], ["Si", 0.1667, 0.3333, 0.3783], ["Si", 0.3333, 0.6667, 0.3783], ["Si", 0.3333, 0.1667, 0.3783], ["Si", 0.5, 0.5, 0.3783], ["Si", 0.6667, 0.8333, 0.3783], ["Si", 0.5, 1.0, 0.3783], ["Si", 0.6667, 0.3333, 0.3783], ["Si", 0.8333, 0.6667, 0.3783], ["Si", 0.8333, 0.1667, 0.3783], ["C", 0.1667, 0.6667, 0.3646], ["C", 0.3333, 0.0, 0.3646], ["C", 0.1667, 0.1667, 0.3646], ["C", 0.3333, 0.5, 0.3646], ["C", 0.5, 0.8333, 0.3646], ["C", 0.5, 0.3333, 0.3646], ["C", 0.6667, 0.6667, 0.3646], ["C", 0.8333, 0.0, 0.3646], ["C", 0.6667, 0.1667, 0.3646], ["C", 0.8333, 0.5, 0.3646], ["C", 0.0, 0.8333, 0.3646], ["C", 0.0, 0.3333, 0.3646], ["H", 0.1667, 0.6667, 0.3412], ["H", 0.3333, 0.0, 0.3412], ["H", 0.1667, 0.1667, 0.3412], ["H", 0.3333, 0.5, 0.3412], ["H", 0.5, 0.8333, 0.3412], ["H", 0.5, 0.3333, 0.3412], ["H", 0.6667, 0.6667, 0.3412], ["H", 0.8333, 0.0, 0.3412], ["H", 0.6667, 0.1667, 0.3412], ["H", 0.8333, 0.5, 0.3412], ["H", 0.0, 0.8333, 0.3412], ["H", 0.0, 0.3333, 0.3412], ["Si", 0.9967, 0.4987, 0.0024], ["Si", 0.1581, 0.8258, 0.0002], ["Si", 0.0059, 0.0104, 0.9969], ["Si", 0.173, 0.3437, 0.0005], ["Si", 0.3284, 0.6702, 0.0009], ["Si", 0.3355, 0.162, 0.0006], ["Si", 0.4972, 0.4982, 0.0032], ["Si", 0.6551, 0.8297, 0.9994], ["Si", 0.4991, 0.0, 0.001], ["Si", 0.6666, 0.3369, 0.0005], ["Si", 0.8279, 0.6668, 1.0], ["Si", 0.8326, 0.1655, 0.9989], ["C", 0.1625, 0.6651, 0.0155], ["C", 0.3289, 0.9939, 0.0138], ["C", 0.1715, 0.1722, 0.0127], ["C", 0.3345, 0.5064, 0.0151], ["C", 0.4957, 0.8342, 0.0149], ["C", 0.4987, 0.3298, 0.015], ["C", 0.6643, 0.6684, 0.0142], ["C", 0.8313, 0.9978, 0.0116], ["C", 0.6675, 0.169, 0.0126], ["C", 0.8317, 0.5021, 0.0145], ["C", 0.9969, 0.8372, 0.0118], ["C", 0.9991, 0.3311, 0.0133], ["Si", 0.1664, 0.6668, 0.0558], ["Si", 0.3323, 0.9984, 0.0551], ["Si", 0.1675, 0.1676, 0.0545], ["Si", 0.3335, 0.5014, 0.0557], ["Si", 0.4991, 0.8333, 0.0555], ["Si", 0.4996, 0.3322, 0.0556], ["Si", 0.6667, 0.6677, 0.0552], ["Si", 0.8332, 0.9993, 0.054], ["Si", 0.6671, 0.1672, 0.0547], ["Si", 0.8329, 0.5006, 0.0554], ["Si", 0.9992, 0.8344, 0.0542], ["Si", 0.9997, 0.3324, 0.055], ["C", 0.1667, 0.5, 0.0686], ["C", 0.3333, 0.8333, 0.0686], ["C", 0.1667, 1.0, 0.0686], ["C", 0.3333, 0.3333, 0.0686], ["C", 0.5, 0.6667, 0.0686], ["C", 0.5, 0.1667, 0.0686], ["C", 0.6667, 0.5, 0.0686], ["C", 0.8333, 0.8333, 0.0686], ["C", 0.6667, 1.0, 0.0686], ["C", 0.8333, 0.3333, 0.0686], ["C", 0.0, 0.6667, 0.0686], ["C", 0.0, 0.1667, 0.0686], ["Si", 0.1667, 0.5, 0.1099], ["Si", 0.3333, 0.8333, 0.1099], ["Si", 0.1667, 1.0, 0.1099], ["Si", 0.3333, 0.3333, 0.1099], ["Si", 0.5, 0.6667, 0.1099], ["Si", 0.5, 0.1667, 0.1099], ["Si", 0.6667, 0.5, 0.1099], ["Si", 0.8333, 0.8333, 0.1099], ["Si", 0.6667, 1.0, 0.1099], ["Si", 0.8333, 0.3333, 0.1099], ["Si", 0.0, 0.6667, 0.1099], ["Si", 0.0, 0.1667, 0.1099], ["C", 0.1667, 0.6667, 0.1237], ["C", 0.3333, 0.0, 0.1237], ["C", 0.1667, 0.1667, 0.1237], ["C", 0.3333, 0.5, 0.1237], ["C", 0.5, 0.8333, 0.1237], ["C", 0.5, 0.3333, 0.1237], ["C", 0.6667, 0.6667, 0.1237], ["C", 0.8333, 0.0, 0.1237], ["C", 0.6667, 0.1667, 0.1237], ["C", 0.8333, 0.5, 0.1237], ["C", 0.0, 0.8333, 0.1237], ["C", 0.0, 0.3333, 0.1237], ["Si", 0.1667, 0.6667, 0.1649], ["Si", 0.3333, 0.0, 0.1649], ["Si", 0.1667, 0.1667, 0.1649], ["Si", 0.3333, 0.5, 0.1649], ["Si", 0.5, 0.8333, 0.1649], ["Si", 0.5, 0.3333, 0.1649], ["Si", 0.6667, 0.6667, 0.1649], ["Si", 0.8333, 0.0, 0.1649], ["Si", 0.6667, 0.1667, 0.1649], ["Si", 0.8333, 0.5, 0.1649], ["Si", 0.0, 0.8333, 0.1649], ["Si", 0.0, 0.3333, 0.1649], ["C", 1.0, 0.5, 0.1785], ["C", 0.1667, 0.8333, 0.1785], ["C", 0.0, 0.0, 0.1785], ["C", 0.1667, 0.3333, 0.1785], ["C", 0.3333, 0.6667, 0.1785], ["C", 0.3333, 0.1667, 0.1785], ["C", 0.5, 0.5, 0.1785], ["C", 0.6667, 0.8333, 0.1785], ["C", 0.5, 1.0, 0.1785], ["C", 0.6667, 0.3333, 0.1785], ["C", 0.8333, 0.6667, 0.1785], ["C", 0.8333, 0.1667, 0.1785], ["Si", 1.0, 0.5, 0.2198], ["Si", 0.1667, 0.8333, 0.2198], ["Si", 0.0, 0.0, 0.2198], ["Si", 0.1667, 0.3333, 0.2198], ["Si", 0.3333, 0.6667, 0.2198], ["Si", 0.3333, 0.1667, 0.2198], ["Si", 0.5, 0.5, 0.2198], ["Si", 0.6667, 0.8333, 0.2198], ["Si", 0.5, 1.0, 0.2198], ["Si", 0.6667, 0.3333, 0.2198], ["Si", 0.8333, 0.6667, 0.2198], ["Si", 0.8333, 0.1667, 0.2198], ["C", 0.1667, 0.6667, 0.2336], ["C", 0.3333, 0.0, 0.2336], ["C", 0.1667, 0.1667, 0.2336], ["C", 0.3333, 0.5, 0.2336], ["C", 0.5, 0.8333, 0.2336], ["C", 0.5, 0.3333, 0.2336], ["C", 0.6667, 0.6667, 0.2336], ["C", 0.8333, 0.0, 0.2336], ["C", 0.6667, 0.1667, 0.2336], ["C", 0.8333, 0.5, 0.2336], ["C", 0.0, 0.8333, 0.2336], ["C", 0.0, 0.3333, 0.2336], ["H", 0.1667, 0.6667, 0.257], ["H", 0.3333, 0.0, 0.257], ["H", 0.1667, 0.1667, 0.257], ["H", 0.3333, 0.5, 0.257], ["H", 0.5, 0.8333, 0.257], ["H", 0.5, 0.3333, 0.257], ["H", 0.6667, 0.6667, 0.257], ["H", 0.8333, 0.0, 0.257], ["H", 0.6667, 0.1667, 0.257], ["H", 0.8333, 0.5, 0.257], ["H", 0.0, 0.8333, 0.257], ["H", 0.0, 0.3333, 0.257], ["O", 0.9081, 0.6252, 0.7638], ["N", 0.0257, 0.0532, 0.96], ["N", 0.7367, 0.4992, 0.6719], ["O", 0.342, 0.7064, 0.6334], ["Ta", 0.4488, 0.5608, 0.7826], ["N", 0.9546, 0.5403, 0.8591], ["Si", 0.1736, 0.3751, 0.6733], ["Si", 0.9058, 0.5904, 0.6569], ["O", 0.5577, 0.2841, 0.8562], ["O", 0.6324, 0.5021, 0.9168], ["O", 0.785, 0.9558, 0.9227], ["N", 0.7858, 0.1365, 0.637], ["N", 0.1995, 0.0347, 0.9137], ["O", 0.1055, 0.2308, 0.7959], ["Si", 0.1661, 0.1808, 0.8226], ["O", 0.772, 0.9958, 0.866], ["Si", 0.1805, 0.1796, 0.6477], ["Si", 0.953, 0.2982, 0.7223], ["N", 0.6401, 0.2836, 0.6309], ["N", 0.2548, 0.466, 0.7644], ["O", 0.4957, 0.197, 0.917], ["O", 0.1412, 0.8321, 0.7332], ["O", 0.0229, 0.2148, 0.7403], ["Si", 0.7867, 0.1547, 0.8629], ["Si", 0.2408, 0.9335, 0.8903], ["O", 0.2969, 0.2992, 0.9262], ["O", 0.0265, 0.1866, 0.9171], ["Si", 0.5502, 0.5735, 0.8992], ["Si", 0.7071, 0.8113, 0.7087], ["Ta", 0.4516, 0.2491, 0.7711], ["O", 0.7427, 0.925, 0.7363], ["N", 0.877, 0.7342, 0.8304], ["O", 0.0237, 0.3377, 0.69], ["Si", 0.6318, 0.1428, 0.6535], ["N", 0.571, 0.2225, 0.6807], ["O", 0.6659, 0.3591, 0.9648], ["Si", 0.3604, 0.6962, 0.6984], ["O", 0.6729, 0.1562, 0.8865], ["O", 0.6571, 0.8418, 0.6332], ["Si", 0.8502, 0.454, 0.7582], ["Ta", 0.0533, 0.4813, 0.8817], ["O", 0.8355, 0.1599, 0.9627], ["N", 0.2768, 0.2118, 0.757], ["O", 0.1655, 0.6813, 0.7768], ["O", 0.5027, 0.9989, 0.9649], ["O", 0.1, 0.8124, 0.8737], ["O", 0.2885, 0.6734, 0.7302], ["Si", 0.5321, 0.1739, 0.8839], ["N", 0.3771, 0.0368, 0.8655], ["N", 0.3057, 0.6799, 0.9626], ["O", 0.6083, 0.8194, 0.9648], ["O", 0.625, 0.0099, 0.6758], ["Si", 0.353, 0.0678, 0.9341], ["N", 0.999, 0.4483, 0.7439], ["Si", 0.6986, 0.8858, 0.8928], ["O", 0.69, 0.0435, 0.7819], ["Si", 0.7953, 0.5812, 0.7048], ["Si", 0.324, 0.4623, 0.8524], ["O", 0.5361, 0.8496, 0.9008], ["O", 0.5095, 0.126, 0.8061], ["O", 0.5189, 0.4561, 0.6373], ["Si", 0.1363, 0.6489, 0.9507], ["O", 0.3394, 0.1346, 0.9652], ["O", 0.3177, 0.1703, 0.6335], ["O", 0.7565, 0.1838, 0.8306], ["Si", 0.1745, 0.5657, 0.754], ["O", 0.2056, 0.292, 0.8496], ["O", 0.777, 0.2129, 0.7191], ["O", 0.2921, 0.5366, 0.6829], ["O", 0.4543, 0.4772, 0.8725], ["N", 0.3349, 0.9058, 0.9201], ["N", 0.4968, 0.4826, 0.9664], ["N", 0.0255, 0.0253, 0.636], ["N", 0.9763, 0.6401, 0.6919], ["O", 0.1317, 0.7903, 0.9647], ["O", 0.0756, 0.8789, 0.7867], ["O", 0.3944, 0.5418, 0.8222], ["Si", 0.1624, 0.2746, 0.7619], ["O", 0.7455, 0.4293, 0.7267], ["Si", 0.691, 0.1787, 0.7981], ["O", 0.2035, 0.3873, 0.9655], ["O", 0.1922, 0.8444, 0.6321], ["Si", 0.9714, 0.699, 0.8522], ["Si", 0.9042, 0.0873, 0.9415], ["O", 0.0508, 0.0188, 0.831], ["Si", 0.9523, 0.8785, 0.809], ["N", 0.1664, 0.3296, 0.6368], ["Si", 0.6451, 0.2484, 0.7145], ["Si", 0.4352, 0.1518, 0.8357], ["Si", 0.3505, 0.4432, 0.9455], ["Si", 0.7173, 0.9145, 0.7708], ["O", 0.0873, 0.9127, 0.6813], ["N", 0.8204, 0.9115, 0.679], ["N", 0.7387, 0.6822, 0.7187], ["Si", 0.3263, 0.8387, 0.6474], ["O", 0.5664, 0.7606, 0.7775], ["O", 0.0996, 0.5951, 0.917], ["O", 0.6803, 0.7276, 0.8882], ["N", 0.7462, 0.333, 0.782], ["O", 0.9808, 0.5196, 0.6361], ["O", 0.4746, 0.9934, 0.6333], ["Ta", 0.4645, 0.8372, 0.9396], ["Si", 0.1301, 0.8016, 0.6981], ["Si", 0.1459, 0.1432, 0.9286], ["O", 0.521, 0.1827, 0.7394], ["O", 0.3274, 0.1901, 0.8165], ["Si", 0.7353, 0.9767, 0.6566], ["O", 0.2388, 0.5387, 0.8666], ["N", 0.5363, 0.4514, 0.7771], ["Si", 0.6518, 0.4947, 0.9516], ["N", 0.291, 0.8057, 0.6835], ["O", 0.2062, 0.2396, 0.6816], ["O", 0.843, 0.9118, 0.7903], ["O", 0.4279, 0.5797, 0.9216], ["O", 0.9418, 0.2816, 0.8749], ["Si", 0.5915, 0.3669, 0.6558], ["O", 0.5323, 0.7564, 0.7009], ["Si", 0.9481, 0.8826, 0.66], ["O", 0.0057, 0.5078, 0.9669], ["O", 0.7952, 0.6403, 0.9644], ["N", 0.8916, 0.725, 0.6381], ["Si", 0.0745, 0.76, 0.7648]]}, "structure_after_r2scan": {"lattice_angstrom": [[9.228, 5.328, 0.0], [-9.228, 5.328, 0.0], [0.0, 0.0, 45.812]], "sites_fractional": [["Si", 0.9945, 0.5026, 0.5995], ["Si", 0.1689, 0.8355, 0.5963], ["Si", 0.0048, 0.0054, 0.598], ["Si", 0.1655, 0.3385, 0.5996], ["Si", 0.3353, 0.6707, 0.5977], ["Si", 0.3326, 0.1681, 0.5968], ["Si", 0.5059, 0.491, 0.6017], ["Si", 0.6648, 0.8338, 0.5977], ["Si", 0.4977, 0.0009, 0.5953], ["Si", 0.6635, 0.325, 0.5955], ["Si", 0.8432, 0.6805, 0.6006], ["Si", 0.827, 0.1614, 0.6], ["C", 0.1646, 0.6647, 0.5844], ["C", 0.333, 0.0024, 0.5831], ["C", 0.1674, 0.1727, 0.584], ["C", 0.3388, 0.5026, 0.5873], ["C", 0.4998, 0.8348, 0.5834], ["C", 0.4991, 0.3313, 0.5832], ["C", 0.6675, 0.6658, 0.587], ["C", 0.8346, 0.9998, 0.5848], ["C", 0.667, 0.1622, 0.5824], ["C", 0.8308, 0.5041, 0.5856], ["C", 0.0045, 0.8392, 0.5839], ["C", 0.9961, 0.3349, 0.5867], ["Si", 0.1657, 0.6655, 0.5433], ["Si", 0.3333, 0.0008, 0.5424], ["Si", 0.1665, 0.1678, 0.5432], ["Si", 0.335, 0.5004, 0.5444], ["Si", 0.5002, 0.8337, 0.5427], ["Si", 0.4994, 0.3334, 0.5429], ["Si", 0.6667, 0.6655, 0.5444], ["Si", 0.8338, 0.0004, 0.5436], ["Si", 0.6669, 0.1653, 0.5423], ["Si", 0.833, 0.5016, 0.5439], ["Si", 0.0004, 0.8342, 0.5431], ["Si", 0.9989, 0.3334, 0.5443], ["C", 0.1667, 0.5, 0.5296], ["C", 0.3333, 0.8333, 0.5296], ["C", 0.1667, 1.0, 0.5296], ["C", 0.3333, 0.3333, 0.5296], ["C", 0.5, 0.6667, 0.5296], ["C", 0.5, 0.1667, 0.5296], ["C", 0.6667, 0.5, 0.5296], ["C", 0.8333, 0.8333, 0.5296], ["C", 0.6667, 1.0, 0.5296], ["C", 0.8333, 0.3333, 0.5296], ["C", 0.0, 0.6667, 0.5296], ["C", 0.0, 0.1667, 0.5296], ["Si", 0.1667, 0.5, 0.4883], ["Si", 0.3333, 0.8333, 0.4883], ["Si", 0.1667, 1.0, 0.4883], ["Si", 0.3333, 0.3333, 0.4883], ["Si", 0.5, 0.6667, 0.4883], ["Si", 0.5, 0.1667, 0.4883], ["Si", 0.6667, 0.5, 0.4883], ["Si", 0.8333, 0.8333, 0.4883], ["Si", 0.6667, 1.0, 0.4883], ["Si", 0.8333, 0.3333, 0.4883], ["Si", 0.0, 0.6667, 0.4883], ["Si", 0.0, 0.1667, 0.4883], ["C", 0.1667, 0.6667, 0.4745], ["C", 0.3333, 0.0, 0.4745], ["C", 0.1667, 0.1667, 0.4745], ["C", 0.3333, 0.5, 0.4745], ["C", 0.5, 0.8333, 0.4745], ["C", 0.5, 0.3333, 0.4745], ["C", 0.6667, 0.6667, 0.4745], ["C", 0.8333, 0.0, 0.4745], ["C", 0.6667, 0.1667, 0.4745], ["C", 0.8333, 0.5, 0.4745], ["C", 0.0, 0.8333, 0.4745], ["C", 0.0, 0.3333, 0.4745], ["Si", 0.1667, 0.6667, 0.4333], ["Si", 0.3333, 0.0, 0.4333], ["Si", 0.1667, 0.1667, 0.4333], ["Si", 0.3333, 0.5, 0.4333], ["Si", 0.5, 0.8333, 0.4333], ["Si", 0.5, 0.3333, 0.4333], ["Si", 0.6667, 0.6667, 0.4333], ["Si", 0.8333, 0.0, 0.4333], ["Si", 0.6667, 0.1667, 0.4333], ["Si", 0.8333, 0.5, 0.4333], ["Si", 0.0, 0.8333, 0.4333], ["Si", 0.0, 0.3333, 0.4333], ["C", 1.0, 0.5, 0.4197], ["C", 0.1667, 0.8333, 0.4197], ["C", 0.0, 0.0, 0.4197], ["C", 0.1667, 0.3333, 0.4197], ["C", 0.3333, 0.6667, 0.4197], ["C", 0.3333, 0.1667, 0.4197], ["C", 0.5, 0.5, 0.4197], ["C", 0.6667, 0.8333, 0.4197], ["C", 0.5, 1.0, 0.4197], ["C", 0.6667, 0.3333, 0.4197], ["C", 0.8333, 0.6667, 0.4197], ["C", 0.8333, 0.1667, 0.4197], ["Si", 1.0, 0.5, 0.3783], ["Si", 0.1667, 0.8333, 0.3783], ["Si", 0.0, 0.0, 0.3783], ["Si", 0.1667, 0.3333, 0.3783], ["Si", 0.3333, 0.6667, 0.3783], ["Si", 0.3333, 0.1667, 0.3783], ["Si", 0.5, 0.5, 0.3783], ["Si", 0.6667, 0.8333, 0.3783], ["Si", 0.5, 1.0, 0.3783], ["Si", 0.6667, 0.3333, 0.3783], ["Si", 0.8333, 0.6667, 0.3783], ["Si", 0.8333, 0.1667, 0.3783], ["C", 0.1667, 0.6667, 0.3646], ["C", 0.3333, 0.0, 0.3646], ["C", 0.1667, 0.1667, 0.3646], ["C", 0.3333, 0.5, 0.3646], ["C", 0.5, 0.8333, 0.3646], ["C", 0.5, 0.3333, 0.3646], ["C", 0.6667, 0.6667, 0.3646], ["C", 0.8333, 0.0, 0.3646], ["C", 0.6667, 0.1667, 0.3646], ["C", 0.8333, 0.5, 0.3646], ["C", 0.0, 0.8333, 0.3646], ["C", 0.0, 0.3333, 0.3646], ["H", 0.1667, 0.6667, 0.3412], ["H", 0.3333, 0.0, 0.3412], ["H", 0.1667, 0.1667, 0.3412], ["H", 0.3333, 0.5, 0.3412], ["H", 0.5, 0.8333, 0.3412], ["H", 0.5, 0.3333, 0.3412], ["H", 0.6667, 0.6667, 0.3412], ["H", 0.8333, 0.0, 0.3412], ["H", 0.6667, 0.1667, 0.3412], ["H", 0.8333, 0.5, 0.3412], ["H", 0.0, 0.8333, 0.3412], ["H", 0.0, 0.3333, 0.3412], ["Si", 0.9981, 0.498, 0.0018], ["Si", 0.159, 0.8244, 0.9996], ["Si", 0.0028, 0.0057, 0.9966], ["Si", 0.1727, 0.3419, 0.0001], ["Si", 0.3309, 0.6701, 0.0003], ["Si", 0.3353, 0.1598, 0.0001], ["Si", 0.4966, 0.4947, 0.0026], ["Si", 0.6553, 0.8264, 0.9998], ["Si", 0.5014, 0.9996, 0.0007], ["Si", 0.6671, 0.3348, 0.0005], ["Si", 0.8275, 0.6636, 0.9998], ["Si", 0.8341, 0.1657, 0.9991], ["C", 0.1639, 0.6642, 0.0151], ["C", 0.3298, 0.9926, 0.0134], ["C", 0.1702, 0.1695, 0.0119], ["C", 0.335, 0.5047, 0.0146], ["C", 0.4968, 0.8336, 0.0149], ["C", 0.4984, 0.3274, 0.0149], ["C", 0.6639, 0.6651, 0.0142], ["C", 0.8307, 0.9963, 0.0116], ["C", 0.6686, 0.1682, 0.0128], ["C", 0.8328, 0.5003, 0.0143], ["C", 0.9969, 0.8346, 0.0115], ["C", 0.0001, 0.331, 0.0133], ["Si", 0.1667, 0.6666, 0.0555], ["Si", 0.3324, 0.9979, 0.0548], ["Si", 0.1674, 0.1672, 0.0542], ["Si", 0.3337, 0.5014, 0.0554], ["Si", 0.499, 0.833, 0.0554], ["Si", 0.4995, 0.3316, 0.0554], ["Si", 0.6664, 0.6669, 0.0551], ["Si", 0.8329, 0.9988, 0.054], ["Si", 0.6672, 0.1671, 0.0547], ["Si", 0.8332, 0.5002, 0.0552], ["Si", 0.9991, 0.8338, 0.0541], ["Si", 0.0001, 0.3326, 0.0549], ["C", 0.1667, 0.5, 0.0686], ["C", 0.3333, 0.8333, 0.0686], ["C", 0.1667, 1.0, 0.0686], ["C", 0.3333, 0.3333, 0.0686], ["C", 0.5, 0.6667, 0.0686], ["C", 0.5, 0.1667, 0.0686], ["C", 0.6667, 0.5, 0.0686], ["C", 0.8333, 0.8333, 0.0686], ["C", 0.6667, 1.0, 0.0686], ["C", 0.8333, 0.3333, 0.0686], ["C", 0.0, 0.6667, 0.0686], ["C", 0.0, 0.1667, 0.0686], ["Si", 0.1667, 0.5, 0.1099], ["Si", 0.3333, 0.8333, 0.1099], ["Si", 0.1667, 1.0, 0.1099], ["Si", 0.3333, 0.3333, 0.1099], ["Si", 0.5, 0.6667, 0.1099], ["Si", 0.5, 0.1667, 0.1099], ["Si", 0.6667, 0.5, 0.1099], ["Si", 0.8333, 0.8333, 0.1099], ["Si", 0.6667, 1.0, 0.1099], ["Si", 0.8333, 0.3333, 0.1099], ["Si", 0.0, 0.6667, 0.1099], ["Si", 0.0, 0.1667, 0.1099], ["C", 0.1667, 0.6667, 0.1237], ["C", 0.3333, 0.0, 0.1237], ["C", 0.1667, 0.1667, 0.1237], ["C", 0.3333, 0.5, 0.1237], ["C", 0.5, 0.8333, 0.1237], ["C", 0.5, 0.3333, 0.1237], ["C", 0.6667, 0.6667, 0.1237], ["C", 0.8333, 0.0, 0.1237], ["C", 0.6667, 0.1667, 0.1237], ["C", 0.8333, 0.5, 0.1237], ["C", 0.0, 0.8333, 0.1237], ["C", 0.0, 0.3333, 0.1237], ["Si", 0.1667, 0.6667, 0.1649], ["Si", 0.3333, 0.0, 0.1649], ["Si", 0.1667, 0.1667, 0.1649], ["Si", 0.3333, 0.5, 0.1649], ["Si", 0.5, 0.8333, 0.1649], ["Si", 0.5, 0.3333, 0.1649], ["Si", 0.6667, 0.6667, 0.1649], ["Si", 0.8333, 0.0, 0.1649], ["Si", 0.6667, 0.1667, 0.1649], ["Si", 0.8333, 0.5, 0.1649], ["Si", 0.0, 0.8333, 0.1649], ["Si", 0.0, 0.3333, 0.1649], ["C", 1.0, 0.5, 0.1785], ["C", 0.1667, 0.8333, 0.1785], ["C", 0.0, 0.0, 0.1785], ["C", 0.1667, 0.3333, 0.1785], ["C", 0.3333, 0.6667, 0.1785], ["C", 0.3333, 0.1667, 0.1785], ["C", 0.5, 0.5, 0.1785], ["C", 0.6667, 0.8333, 0.1785], ["C", 0.5, 1.0, 0.1785], ["C", 0.6667, 0.3333, 0.1785], ["C", 0.8333, 0.6667, 0.1785], ["C", 0.8333, 0.1667, 0.1785], ["Si", 1.0, 0.5, 0.2198], ["Si", 0.1667, 0.8333, 0.2198], ["Si", 0.0, 0.0, 0.2198], ["Si", 0.1667, 0.3333, 0.2198], ["Si", 0.3333, 0.6667, 0.2198], ["Si", 0.3333, 0.1667, 0.2198], ["Si", 0.5, 0.5, 0.2198], ["Si", 0.6667, 0.8333, 0.2198], ["Si", 0.5, 1.0, 0.2198], ["Si", 0.6667, 0.3333, 0.2198], ["Si", 0.8333, 0.6667, 0.2198], ["Si", 0.8333, 0.1667, 0.2198], ["C", 0.1667, 0.6667, 0.2336], ["C", 0.3333, 0.0, 0.2336], ["C", 0.1667, 0.1667, 0.2336], ["C", 0.3333, 0.5, 0.2336], ["C", 0.5, 0.8333, 0.2336], ["C", 0.5, 0.3333, 0.2336], ["C", 0.6667, 0.6667, 0.2336], ["C", 0.8333, 0.0, 0.2336], ["C", 0.6667, 0.1667, 0.2336], ["C", 0.8333, 0.5, 0.2336], ["C", 0.0, 0.8333, 0.2336], ["C", 0.0, 0.3333, 0.2336], ["H", 0.1667, 0.6667, 0.257], ["H", 0.3333, 0.0, 0.257], ["H", 0.1667, 0.1667, 0.257], ["H", 0.3333, 0.5, 0.257], ["H", 0.5, 0.8333, 0.257], ["H", 0.5, 0.3333, 0.257], ["H", 0.6667, 0.6667, 0.257], ["H", 0.8333, 0.0, 0.257], ["H", 0.6667, 0.1667, 0.257], ["H", 0.8333, 0.5, 0.257], ["H", 0.0, 0.8333, 0.257], ["H", 0.0, 0.3333, 0.257], ["O", 0.9112, 0.6153, 0.7633], ["N", 0.0121, 0.039, 0.959], ["N", 0.7384, 0.495, 0.6716], ["O", 0.3416, 0.7032, 0.633], ["Ta", 0.453, 0.5482, 0.781], ["N", 0.9724, 0.5365, 0.8577], ["Si", 0.1765, 0.3702, 0.6729], ["Si", 0.9069, 0.5866, 0.6567], ["O", 0.5588, 0.2779, 0.8545], ["O", 0.6389, 0.4973, 0.9165], ["O", 0.7474, 0.9668, 0.9237], ["N", 0.784, 0.13, 0.6367], ["N", 0.1974, 0.025, 0.9131], ["O", 0.1122, 0.2233, 0.7954], ["Si", 0.1702, 0.1703, 0.822], ["O", 0.7673, 0.9881, 0.8662], ["Si", 0.1814, 0.1743, 0.6475], ["Si", 0.9555, 0.2888, 0.722], ["N", 0.6385, 0.2777, 0.6307], ["N", 0.2597, 0.4543, 0.7624], ["O", 0.4935, 0.1997, 0.9156], ["O", 0.1433, 0.823, 0.7333], ["O", 0.0238, 0.2042, 0.7399], ["Si", 0.7881, 0.1505, 0.8632], ["Si", 0.2447, 0.928, 0.89], ["O", 0.2814, 0.2843, 0.9258], ["O", 0.01, 0.1589, 0.9148], ["Si", 0.5563, 0.5693, 0.8993], ["Si", 0.7092, 0.8036, 0.7085], ["Ta", 0.4464, 0.2311, 0.77], ["O", 0.7465, 0.919, 0.7358], ["N", 0.8809, 0.7217, 0.8298], ["O", 0.0263, 0.3293, 0.6896], ["Si", 0.632, 0.1378, 0.6533], ["N", 0.5731, 0.2184, 0.6805], ["O", 0.6675, 0.3554, 0.9647], ["Si", 0.3634, 0.6913, 0.6981], ["O", 0.6709, 0.1512, 0.886], ["O", 0.6575, 0.8377, 0.6329], ["Si", 0.8542, 0.4444, 0.7577], ["Ta", 0.0639, 0.4758, 0.8818], ["O", 0.8418, 0.166, 0.9631], ["N", 0.2734, 0.1929, 0.7551], ["O", 0.1694, 0.6699, 0.7765], ["O", 0.5128, 0.0014, 0.9647], ["O", 0.1052, 0.807, 0.873], ["O", 0.2929, 0.666, 0.73], ["Si", 0.5318, 0.1716, 0.883], ["N", 0.3785, 0.0314, 0.8648], ["N", 0.3133, 0.6843, 0.9619], ["O", 0.6085, 0.808, 0.9652], ["O", 0.623, 0.0033, 0.6754], ["Si", 0.3549, 0.0688, 0.9334], ["N", 0.0028, 0.4405, 0.7429], ["Si", 0.6847, 0.8799, 0.8928], ["O", 0.6933, 0.0301, 0.7826], ["Si", 0.7967, 0.5733, 0.7048], ["Si", 0.3331, 0.4519, 0.8517], ["O", 0.5151, 0.8252, 0.8983], ["O", 0.5142, 0.1138, 0.8057], ["O", 0.5214, 0.4522, 0.6368], ["Si", 0.1427, 0.6488, 0.9502], ["O", 0.3392, 0.1326, 0.9646], ["O", 0.3183, 0.1668, 0.633], ["O", 0.7621, 0.1782, 0.8305], ["Si", 0.1781, 0.5553, 0.7534], ["O", 0.218, 0.2797, 0.8496], ["O", 0.7798, 0.2043, 0.7181], ["O", 0.2946, 0.5325, 0.6821], ["O", 0.4712, 0.4801, 0.871], ["N", 0.3455, 0.911, 0.9201], ["N", 0.4943, 0.473, 0.9656], ["N", 0.027, 0.0203, 0.6358], ["N", 0.9775, 0.6341, 0.6915], ["O", 0.1346, 0.7889, 0.964], ["O", 0.0815, 0.8674, 0.787], ["O", 0.3953, 0.5227, 0.8205], ["Si", 0.1654, 0.2627, 0.761], ["O", 0.7476, 0.4201, 0.7264], ["Si", 0.6958, 0.1679, 0.7979], ["O", 0.2026, 0.3849, 0.9649], ["O", 0.1943, 0.8419, 0.6318], ["Si", 0.9792, 0.6916, 0.8515], ["Si", 0.893, 0.0803, 0.9413], ["O", 0.0536, 0.0089, 0.8304], ["Si", 0.9566, 0.8678, 0.8087], ["N", 0.1665, 0.3236, 0.6366], ["Si", 0.6474, 0.2395, 0.7144], ["Si", 0.438, 0.1417, 0.8345], ["Si", 0.3471, 0.4304, 0.9447], ["Si", 0.722, 0.9037, 0.7704], ["O", 0.0887, 0.9062, 0.6813], ["N", 0.8208, 0.9046, 0.6786], ["N", 0.7366, 0.6719, 0.7187], ["Si", 0.3268, 0.8349, 0.6474], ["O", 0.5728, 0.7477, 0.7761], ["O", 0.1119, 0.5967, 0.9163], ["O", 0.6877, 0.7302, 0.8913], ["N", 0.7519, 0.3195, 0.7808], ["O", 0.9803, 0.5154, 0.6355], ["O", 0.4744, 0.9897, 0.6332], ["Ta", 0.475, 0.8407, 0.9391], ["Si", 0.1313, 0.795, 0.6981], ["Si", 0.1332, 0.1248, 0.9279], ["O", 0.523, 0.1686, 0.739], ["O", 0.3293, 0.1761, 0.8146], ["Si", 0.7352, 0.9711, 0.6567], ["O", 0.2457, 0.5258, 0.8658], ["N", 0.5344, 0.4338, 0.7742], ["Si", 0.6523, 0.4897, 0.9515], ["N", 0.2917, 0.7997, 0.6833], ["O", 0.2116, 0.2366, 0.6811], ["O", 0.8497, 0.9014, 0.7892], ["O", 0.4252, 0.5627, 0.9203], ["O", 0.9426, 0.2762, 0.8754], ["Si", 0.5932, 0.3627, 0.6557], ["O", 0.5353, 0.7511, 0.7], ["Si", 0.9497, 0.8776, 0.66], ["O", 0.0109, 0.5081, 0.9663], ["O", 0.7936, 0.6366, 0.9643], ["N", 0.8939, 0.721, 0.6377], ["Si", 0.078, 0.7483, 0.7648]]}, "definitions": "The barrier for holes is the channel's valence edge less the insulator's, and that for electrons is the insulator's conduction edge less the channel's. By our own rule, the glass's valence edge passes over one filled level for every 20 anions, which in oxides usually puts it 0.2 to 0.7 eV under the highest, and with nitrogen can put it further. Its conduction edge passes over up to as many empty levels that are spread over fewer than ten atoms.", "run_times": ["r²SCAN and HSE06 on the channel's crystal (8 atoms): 8 s on 16 vCPUs (Intel Xeon).", "melt, quench and vibrations of the glass with PET-MAD, 6 runs (114 atoms): 1,003 to 2,229 s each on 4 vCPUs (AMD EPYC, Intel Xeon).", "r²SCAN relaxation of the glass in the DFT code, 6 runs (114 atoms): 125 to 352 s each on 16 vCPUs (AMD EPYC).", "levels of the glass in the DFT code, once with HSE06 and twice with dielectric-dependent PBE0, 6 runs (114 atoms): 180 to 346 s each on 16 vCPUs (AMD EPYC, Intel Xeon).", "melt and quench of the insulator on the channel with PET-MAD, 10 runs (290 atoms): 556 to 3,292 s each on 16 vCPUs (AMD EPYC, Intel Xeon).", "r²SCAN relaxation of the stack in the DFT code, 10 runs (386 atoms): 149 to 502 s each on 16 vCPUs (AMD EPYC, Intel Xeon)."]}